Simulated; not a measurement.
{"formula": "Ca3MgZn", "space_group": "Pm-3m", "property": "Bader charges", "method": {"name": "r²SCAN, with Bader's analysis of the density", "program": "our DFT code", "known_error": "In our tests on over 100 crystals, our DFT code's and VASP's mean charges of an element differed by 0.01 e in the median, and by about 0.3 e at most, in perchlorates, where our DFT code's match a calculation with all the electrons."}, "notes": ["Sites are numbered by element in the order of the structure's list, and are given only where an element's atoms differ by 0.05 e or more.", "A Bader charge is not an oxidation state: in a salt it's usually smaller, and in an alloy it also counts how the atoms share the space.", "Our own script averages the atoms' charges, and gives any maximum of the density on a bond between two like atoms of a non-metal or metalloid to those atoms.", "Electrons between the atoms, as in an electride, count as an atom's unless the density has a maximum there.", "The remaining notes are on the crystal's structure and ground state.", "r²SCAN can give a metal moments that are too large, or that the real one lacks, and can choose the wrong order."], "values": {"mean_charges_e": {"Ca": 1.17, "Mg": -1.45, "Zn": -2.05}, "charges_of_unlike_sites_e": {"Ca1": 0.99, "Ca2": 1.19}, "mean_basin_volumes_Å3": {"Ca": 19.0, "Mg": 47.5, "Zn": 48.8}}, "structure": {"cell": {"a": 7.72}, "sites": [["Ca", "1a", 0, 0, 0], ["Ca", "8g", 0.2687, 0.2687, 0.2687], ["Mg", "3d", 0.5, 0, 0], ["Zn", "3c", 0, 0.5, 0.5]], "relaxed_in": "r²SCAN", "starting_structure": "a calculated one from the Alexandria database"}, "ground_state": {"method": "r²SCAN", "program": "our DFT code", "energy_above_hull_meV_per_atom": 78, "magnetic_order": "ferromagnetic", "kind_of_order_is_decided_in_this_method": false}, "run_times": {"this_property": ["Our DFT code, r²SCAN single point with Bader charges, 2 runs (15 atoms, 256 k-points, spin-polarised): 16 to 81 s each on 16 vCPUs."]}}